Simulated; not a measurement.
{"material": "amorphous Ge₀.₆Si₀.₄O₂ on Si", "family": "amorphous insulators on silicon, germanium and other cubic channels", "design": {"channel": "Si", "host": "Ge", "guest": "Si", "share": 0.4, "nitrogen": 0}, "what": "one periodic stack of amorphous Ge₀.₆Si₀.₄O₂ and Si(001), with two interfaces", "formula": "Ge25O100Si105", "method": "A stack is periodic, with two abrupt interfaces on Si(001), and has no native oxide, interlayer, hydrogen or fixed charge. The insulator has just enough extra anions to take the electrons of the faces' cut bonds. The insulator was melted and quenched between the faces by the learned potential PET-MAD, with every mass set to 25 u, under restraints that keep the channel whole, its back bonds free of anions, the anions apart and the film unpolarised. Then r²SCAN relaxed it for up to about eight steps at one k-point, with the channel's inner planes held, and lined up the two sides by the potentials at their atoms. The insulator's edges are medians over 6 cells of the glass alone, which PET-MAD quenched and r²SCAN relaxed. They are from PBE0 with 1/ε∞ of exact exchange, in one snapshot of PET-MAD's zero-point and 300 K vibrations. The channel's edges are HSE06's at r²SCAN's lattice, with the valence edge raised as spin–orbit coupling raises r²SCAN's. The code is our DFT code, but for the channel's lattice and spin–orbit shift and the glass's ε∞, which are VASP's.", "check_against_measurements": {"summary": "This method failed its check, against internal photoemission from one group on 12 channels and photoemission from seven groups on silicon. Between channels, a change in the insulator's conduction edge over the channel's valence edge was 0.68 eV off (root mean square), where 0.5 was allowed and predicting no change gives 0.70. A change of insulator was 0.69 eV off for electrons, against 0.64, and 0.87 for holes, against 0.92. Without silica, both were about twice as far off as predicting no change. Against internal photoemission, the conduction edges of insulators other than silica lay 0.5 eV too low on silicon, on average, and 0.5 eV too high on germanium. Barriers for holes were 0.7 eV too high on average, and Al₂O₃'s and HfO₂'s on silicon 0.9 to 2.3 eV too high. Nine of the alloy channels weren't compared, SiGe among them. The channel's gap, which the barrier for electrons subtracts, is unchecked, as are the density, the permittivity and the bonds.", "properties": {}}, "caveats": ["The potential feels no long-range field, and it sets where the ions near the interface end up, and so the interface's dipole. Melting eight pairs again in r²SCAN moved their mean barriers by up to 0.7 eV, and the standard errors leave that out.", "A stack has a gap if r²SCAN gives it over 0.3 eV at its one k-point. The others are averaged in, and the mean is unsound if they are the majority.", "By our own rule, a cell is partly crystallised if its cations' strongest Bragg peak is over half a perfect crystal's. Glassy ones have 0.15 to 0.4 of it, and some lie between.", "The hybrid's gaps of these glasses can miss those of real films by about 2 eV either way. Silica's is 9.9 eV against a measured 8.9 (Afanas'ev and Stesmans, 2000)."], "this_stack": {"electron_barrier_ev": null, "hole_barrier_ev": null, "r2scan_gap_at_one_k_point_ev": 0.014}, "mean_of_all_stacks": {"electron_barrier_ev": null, "hole_barrier_ev": null, "percent_with_a_gap": 0.0}, "partly_crystallised": false, "strongest_bragg_peak_of_the_cations": 0.241, "mean_atom_of_the_channel_faces": {"bonds_to_insulator_anions": 2.25, "bonds_to_insulator_cations": 0.0, "bonds_along_the_face": 0.0, "share_with_under_four_bonds": 0.0}, "largest_force_left_ev_angstrom": 0.069, "quench_ps": 13.8, "structure_from_learned_potential": {"lattice_angstrom": [[10.88, 0.0, 0.0], [0.0, 10.88, 0.0], [0.0, 0.0, 34.105]], "sites_fractional": [["Si", 0.015, 0.0193, 0.3951], ["Si", 0.2517, 0.183, 0.4102], ["Si", 0.9415, 0.4482, 0.4038], ["Si", 0.3024, 0.8031, 0.393], ["Si", 0.512, 0.0036, 0.387], ["Si", 0.7148, 0.231, 0.4059], ["Si", 0.501, 0.5424, 0.4014], ["Si", 0.7239, 0.7278, 0.3955], ["Si", 0.1181, 0.3816, 0.3665], ["Si", 0.3696, 0.122, 0.3556], ["Si", 0.1283, 0.8775, 0.3582], ["Si", 0.3772, 0.639, 0.3548], ["Si", 0.6053, 0.3734, 0.3656], ["Si", 0.8618, 0.1289, 0.3615], ["Si", 0.6339, 0.8697, 0.3531], ["Si", 0.8705, 0.6119, 0.3617], ["Si", 0.9994, 0.2492, 0.3219], ["Si", 0.2466, 0.9981, 0.3166], ["Si", 0.9983, 0.7434, 0.3215], ["Si", 0.2445, 0.5017, 0.3213], ["Si", 0.4949, 0.2542, 0.3199], ["Si", 0.7562, 0.0024, 0.3177], ["Si", 0.5037, 0.7518, 0.3152], ["Si", 0.7403, 0.4925, 0.3214], ["Si", 0.125, 0.125, 0.2791], ["Si", 0.375, 0.375, 0.2791], ["Si", 0.125, 0.625, 0.2791], ["Si", 0.375, 0.875, 0.2791], ["Si", 0.625, 0.125, 0.2791], ["Si", 0.875, 0.375, 0.2791], ["Si", 0.625, 0.625, 0.2791], ["Si", 0.875, 0.875, 0.2791], ["Si", 0.0, 0.0, 0.2393], ["Si", 0.25, 0.25, 0.2393], ["Si", 0.0, 0.5, 0.2393], ["Si", 0.25, 0.75, 0.2393], ["Si", 0.5, 0.0, 0.2393], ["Si", 0.75, 0.25, 0.2393], ["Si", 0.5, 0.5, 0.2393], ["Si", 0.75, 0.75, 0.2393], ["Si", 0.125, 0.375, 0.1994], ["Si", 0.375, 0.125, 0.1994], ["Si", 0.125, 0.875, 0.1994], ["Si", 0.375, 0.625, 0.1994], ["Si", 0.625, 0.375, 0.1994], ["Si", 0.875, 0.125, 0.1994], ["Si", 0.625, 0.875, 0.1994], ["Si", 0.875, 0.625, 0.1994], ["Si", 0.0, 0.25, 0.1595], ["Si", 0.25, 0.0, 0.1595], ["Si", 0.0, 0.75, 0.1595], ["Si", 0.25, 0.5, 0.1595], ["Si", 0.5, 0.25, 0.1595], ["Si", 0.75, 0.0, 0.1595], ["Si", 0.5, 0.75, 0.1595], ["Si", 0.75, 0.5, 0.1595], ["Si", 0.125, 0.125, 0.1196], ["Si", 0.375, 0.375, 0.1196], ["Si", 0.125, 0.625, 0.1196], ["Si", 0.375, 0.875, 0.1196], ["Si", 0.625, 0.125, 0.1196], ["Si", 0.875, 0.375, 0.1196], ["Si", 0.625, 0.625, 0.1196], ["Si", 0.875, 0.875, 0.1196], ["Si", 0.0041, 0.0002, 0.0787], ["Si", 0.2487, 0.2499, 0.0803], ["Si", 0.0053, 0.4954, 0.0792], ["Si", 0.253, 0.7485, 0.0778], ["Si", 0.504, 0.9958, 0.079], ["Si", 0.7562, 0.2437, 0.0783], ["Si", 0.4985, 0.5002, 0.081], ["Si", 0.7595, 0.7396, 0.08], ["Si", 0.13, 0.3737, 0.0397], ["Si", 0.3721, 0.1223, 0.0421], ["Si", 0.1304, 0.8776, 0.0383], ["Si", 0.3824, 0.6231, 0.038], ["Si", 0.6191, 0.3679, 0.0437], ["Si", 0.8885, 0.1259, 0.0356], ["Si", 0.6308, 0.8608, 0.0418], ["Si", 0.8847, 0.614, 0.0373], ["Si", 0.0173, 0.1658, 0.9771], ["Si", 0.2564, 0.0058, 0.9978], ["Si", 0.9887, 0.7683, 0.9988], ["Si", 0.2711, 0.4796, 0.9991], ["Si", 0.4695, 0.2704, 0.0037], ["Si", 0.7761, 0.9648, 0.004], ["Si", 0.5454, 0.7111, 0.9983], ["Si", 0.7354, 0.4923, 0.0033], ["Si", 0.968, 0.0286, 0.9019], ["O", 0.2228, 0.5439, 0.9591], ["O", 0.0316, 0.2863, 0.9481], ["O", 0.7335, 0.395, 0.7294], ["O", 0.1208, 0.5074, 0.6212], ["Si", 0.2823, 0.8348, 0.5176], ["O", 0.2828, 0.9984, 0.9452], ["O", 0.9412, 0.4934, 0.8296], ["Ge", 0.6583, 0.2609, 0.7458], ["O", 0.5215, 0.5893, 0.8435], ["Ge", 0.8582, 0.4988, 0.7263], ["O", 0.1332, 0.6978, 0.6809], ["Ge", 0.4087, 0.8717, 0.9459], ["O", 0.5034, 0.9864, 0.9188], ["O", 0.3606, 0.7217, 0.4985], ["O", 0.9354, 0.0063, 0.6255], ["O", 0.5549, 0.6675, 0.6258], ["O", 0.1186, 0.6094, 0.8886], ["O", 0.7743, 0.7954, 0.435], ["O", 0.7086, 0.1857, 0.53], ["Ge", 0.046, 0.5942, 0.4735], ["O", 0.898, 0.846, 0.4997], ["Ge", 0.6618, 0.1893, 0.5797], ["Si", 0.2716, 0.3164, 0.8685], ["O", 0.5931, 0.1999, 0.7029], ["O", 0.3306, 0.9681, 0.5036], ["O", 0.1513, 0.1201, 0.9901], ["O", 0.4085, 0.9035, 0.4076], ["O", 0.1549, 0.5373, 0.8064], ["O", 0.9925, 0.8438, 0.5701], ["O", 0.3307, 0.2774, 0.8256], ["O", 0.1028, 0.9773, 0.8905], ["O", 0.3006, 0.7711, 0.9205], ["O", 0.1624, 0.9972, 0.5943], ["O", 0.2192, 0.2934, 0.6389], ["Si", 0.9073, 0.829, 0.4527], ["O", 0.0532, 0.7336, 0.9568], ["O", 0.5579, 0.3199, 0.8473], ["Ge", 0.5122, 0.455, 0.8715], ["O", 0.6989, 0.2485, 0.4548], ["O", 0.428, 0.1225, 0.656], ["O", 0.3848, 0.7003, 0.6899], ["O", 0.761, 0.8821, 0.7383], ["O", 0.5562, 0.8948, 0.6629], ["O", 0.7414, 0.1443, 0.7687], ["O", 0.523, 0.2636, 0.5864], ["Ge", 0.081, 0.151, 0.7569], ["O", 0.5231, 0.7592, 0.9537], ["O", 0.3584, 0.2788, 0.7095], ["O", 0.1371, 0.8291, 0.5065], ["O", 0.1194, 0.114, 0.4112], ["Si", 0.3086, 0.9706, 0.7514], ["O", 0.2469, 0.8747, 0.7205], ["O", 0.5329, 0.857, 0.8438], ["O", 0.5015, 0.4943, 0.56], ["O", 0.9772, 0.0856, 0.5538], ["O", 0.7504, 0.7213, 0.8532], ["Si", 0.7138, 0.7397, 0.7436], ["O", 0.374, 0.3758, 0.9877], ["O", 0.8404, 0.3411, 0.4043], ["O", 0.619, 0.6313, 0.4104], ["O", 0.4926, 0.0928, 0.8218], ["Ge", 0.7317, 0.3549, 0.9207], ["O", 0.5304, 0.3372, 0.5064], ["O", 0.2186, 0.3259, 0.3992], ["O", 0.8104, 0.226, 0.5988], ["O", 0.3729, 0.8947, 0.9964], ["O", 0.7761, 0.3975, 0.9684], ["Si", 0.3163, 0.6332, 0.4627], ["Ge", 0.2136, 0.3065, 0.6905], ["Ge", 0.5294, 0.7405, 0.6725], ["O", 0.4149, 0.0487, 0.7292], ["O", 0.6961, 0.1986, 0.9107], ["Ge", 0.4739, 0.5508, 0.6049], ["O", 0.963, 0.0455, 0.7481], ["O", 0.0002, 0.6383, 0.5212], ["O", 0.9557, 0.9546, 0.4337], ["Ge", 0.054, 0.6082, 0.8422], ["O", 0.2763, 0.8488, 0.6426], ["O", 0.9986, 0.7571, 0.8327], ["Si", 0.4336, 0.9563, 0.8285], ["Si", 0.2804, 0.9091, 0.5996], ["O", 0.6209, 0.7241, 0.7801], ["O", 0.277, 0.1964, 0.8968], ["O", 0.3143, 0.1598, 0.4527], ["O", 0.4121, 0.9769, 0.5931], ["O", 0.1247, 0.3547, 0.8696], ["O", 0.2067, 0.0613, 0.7699], ["O", 0.1032, 0.2057, 0.7086], ["O", 0.3573, 0.4292, 0.8845], ["Ge", 0.2474, 0.0399, 0.8966], ["Ge", 0.6021, 0.0975, 0.9382], ["O", 0.3426, 0.1997, 0.5292], ["O", 0.6065, 0.1036, 0.406], ["Si", 0.2572, 0.779, 0.6845], ["Ge", 0.8644, 0.8332, 0.8477], ["Ge", 0.4268, 0.3303, 0.5482], ["O", 0.4215, 0.5466, 0.443], ["O", 0.3579, 0.4968, 0.6337], ["Ge", 0.8203, 0.0037, 0.7671], ["O", 0.9238, 0.5262, 0.6787], ["O", 0.9571, 0.0608, 0.9482], ["Ge", 0.9211, 0.2389, 0.5521], ["Ge", 0.6054, 0.7205, 0.8311], ["O", 0.6442, 0.6018, 0.9889], ["O", 0.5233, 0.103, 0.4872], ["O", 0.9818, 0.4288, 0.7485], ["Si", 0.2405, 0.4182, 0.6137], ["O", 0.9716, 0.4733, 0.4507], ["O", 0.6442, 0.6944, 0.7035], ["O", 0.1798, 0.4596, 0.7003], ["O", 0.3232, 0.9647, 0.8597], ["Ge", 0.9976, 0.2999, 0.8975], ["O", 0.8254, 0.9485, 0.8144], ["O", 0.9555, 0.1571, 0.8776], ["O", 0.2836, 0.389, 0.5694], ["O", 0.0713, 0.2602, 0.795], ["O", 0.2857, 0.8082, 0.5646], ["O", 0.827, 0.642, 0.7472], ["Si", 0.0158, 0.9838, 0.5864], ["Ge", 0.0826, 0.5484, 0.6707], ["O", 0.5248, 0.2846, 0.7737], ["Si", 0.4484, 0.1634, 0.7014], ["O", 0.6139, 0.46, 0.9108], ["Ge", 0.1795, 0.6722, 0.9314], ["Si", 0.007, 0.7887, 0.5266], ["O", 0.8652, 0.3889, 0.8939], ["Ge", 0.8322, 0.1118, 0.6477], ["O", 0.2583, 0.7295, 0.4316], ["O", 0.1999, 0.5493, 0.4759], ["Si", 0.3744, 0.1076, 0.4935], ["Si", 0.6139, 0.221, 0.4922], ["Ge", 0.5095, 0.0111, 0.6315], ["O", 0.8733, 0.9198, 0.8907], ["O", 0.3765, 0.9032, 0.7876], ["O", 0.7062, 0.0174, 0.966], ["O", 0.8717, 0.8579, 0.9892], ["O", 0.6519, 0.0569, 0.6102], ["O", 0.5202, 0.2087, 0.9637], ["Ge", 0.0421, 0.4205, 0.7956], ["O", 0.003, 0.7175, 0.4426], ["Si", 0.4754, 0.2404, 0.8167]]}, "structure_after_r2scan": {"lattice_angstrom": [[10.88, 0.0, 0.0], [0.0, 10.88, 0.0], [0.0, 0.0, 34.105]], "sites_fractional": [["Si", 0.0146, 0.0208, 0.3954], ["Si", 0.2495, 0.1865, 0.4094], ["Si", 0.9412, 0.4498, 0.4032], ["Si", 0.3021, 0.8061, 0.3932], ["Si", 0.5104, 0.0056, 0.3869], ["Si", 0.7163, 0.232, 0.405], ["Si", 0.4996, 0.5458, 0.4023], ["Si", 0.7216, 0.7292, 0.3957], ["Si", 0.1174, 0.3845, 0.3658], ["Si", 0.368, 0.1244, 0.3552], ["Si", 0.1272, 0.8782, 0.3585], ["Si", 0.3757, 0.6397, 0.355], ["Si", 0.6038, 0.377, 0.3654], ["Si", 0.8636, 0.1284, 0.3606], ["Si", 0.6322, 0.8701, 0.3534], ["Si", 0.8687, 0.6141, 0.3619], ["Si", 0.0004, 0.2508, 0.3218], ["Si", 0.2465, 0.998, 0.3168], ["Si", 0.998, 0.7437, 0.3215], ["Si", 0.2446, 0.5015, 0.3211], ["Si", 0.4959, 0.2548, 0.3199], ["Si", 0.7553, 0.0019, 0.3178], ["Si", 0.5034, 0.7515, 0.3155], ["Si", 0.7399, 0.4935, 0.3216], ["Si", 0.125, 0.125, 0.2791], ["Si", 0.375, 0.375, 0.2791], ["Si", 0.125, 0.625, 0.2791], ["Si", 0.375, 0.875, 0.2791], ["Si", 0.625, 0.125, 0.2791], ["Si", 0.875, 0.375, 0.2791], ["Si", 0.625, 0.625, 0.2791], ["Si", 0.875, 0.875, 0.2791], ["Si", 0.0, 0.0, 0.2393], ["Si", 0.25, 0.25, 0.2393], ["Si", 0.0, 0.5, 0.2393], ["Si", 0.25, 0.75, 0.2393], ["Si", 0.5, 0.0, 0.2393], ["Si", 0.75, 0.25, 0.2393], ["Si", 0.5, 0.5, 0.2393], ["Si", 0.75, 0.75, 0.2393], ["Si", 0.125, 0.375, 0.1994], ["Si", 0.375, 0.125, 0.1994], ["Si", 0.125, 0.875, 0.1994], ["Si", 0.375, 0.625, 0.1994], ["Si", 0.625, 0.375, 0.1994], ["Si", 0.875, 0.125, 0.1994], ["Si", 0.625, 0.875, 0.1994], ["Si", 0.875, 0.625, 0.1994], ["Si", 0.0, 0.25, 0.1595], ["Si", 0.25, 0.0, 0.1595], ["Si", 0.0, 0.75, 0.1595], ["Si", 0.25, 0.5, 0.1595], ["Si", 0.5, 0.25, 0.1595], ["Si", 0.75, 0.0, 0.1595], ["Si", 0.5, 0.75, 0.1595], ["Si", 0.75, 0.5, 0.1595], ["Si", 0.125, 0.125, 0.1196], ["Si", 0.375, 0.375, 0.1196], ["Si", 0.125, 0.625, 0.1196], ["Si", 0.375, 0.875, 0.1196], ["Si", 0.625, 0.125, 0.1196], ["Si", 0.875, 0.375, 0.1196], ["Si", 0.625, 0.625, 0.1196], ["Si", 0.875, 0.875, 0.1196], ["Si", 0.0019, 0.0025, 0.0786], ["Si", 0.2506, 0.2467, 0.0807], ["Si", 0.9997, 0.4989, 0.0793], ["Si", 0.2506, 0.7512, 0.078], ["Si", 0.5039, 0.9962, 0.0795], ["Si", 0.7555, 0.2451, 0.0785], ["Si", 0.4969, 0.5021, 0.0814], ["Si", 0.7577, 0.742, 0.0796], ["Si", 0.1427, 0.3883, 0.0437], ["Si", 0.3747, 0.1233, 0.0423], ["Si", 0.1286, 0.8813, 0.0385], ["Si", 0.3822, 0.6284, 0.0388], ["Si", 0.6191, 0.3709, 0.0447], ["Si", 0.8861, 0.1282, 0.0351], ["Si", 0.6303, 0.8658, 0.0412], ["Si", 0.8825, 0.6175, 0.0365], ["Si", 0.0178, 0.1653, 0.9776], ["Si", 0.2538, 0.0112, 0.9985], ["Si", 0.9883, 0.7719, 0.9996], ["Si", 0.2771, 0.4855, 0.9991], ["Si", 0.4716, 0.2739, 0.0056], ["Si", 0.7757, 0.9686, 0.0034], ["Si", 0.5432, 0.7163, 0.999], ["Si", 0.7312, 0.4963, 0.0043], ["Si", 0.9723, 0.0352, 0.9007], ["O", 0.2228, 0.5459, 0.9594], ["O", 0.0276, 0.2889, 0.9498], ["O", 0.7334, 0.4103, 0.7299], ["O", 0.1219, 0.514, 0.6213], ["Si", 0.279, 0.8419, 0.5167], ["O", 0.2741, 0.0024, 0.9453], ["O", 0.9416, 0.497, 0.8309], ["Ge", 0.6607, 0.2737, 0.7446], ["O", 0.5197, 0.6053, 0.8443], ["Ge", 0.8598, 0.5124, 0.7253], ["O", 0.1376, 0.7082, 0.6806], ["Ge", 0.4051, 0.8757, 0.9461], ["O", 0.4989, 0.9938, 0.921], ["O", 0.3573, 0.7271, 0.4987], ["O", 0.933, 0.0205, 0.6221], ["O", 0.5619, 0.6574, 0.6242], ["O", 0.1127, 0.6138, 0.8896], ["O", 0.7713, 0.8004, 0.4346], ["O", 0.7087, 0.184, 0.5278], ["Ge", 0.0434, 0.5973, 0.4731], ["O", 0.8942, 0.8487, 0.4993], ["Ge", 0.6586, 0.2013, 0.5772], ["Si", 0.2738, 0.3254, 0.8692], ["O", 0.5935, 0.215, 0.7022], ["O", 0.3268, 0.975, 0.5025], ["O", 0.1538, 0.132, 0.9929], ["O", 0.4073, 0.9067, 0.408], ["O", 0.1543, 0.5413, 0.8075], ["O", 0.9918, 0.8501, 0.5693], ["O", 0.3314, 0.2893, 0.8258], ["O", 0.1075, 0.0003, 0.8845], ["O", 0.298, 0.7746, 0.9207], ["O", 0.1572, 0.0129, 0.591], ["O", 0.2146, 0.2995, 0.6391], ["Si", 0.9044, 0.8326, 0.4524], ["O", 0.0538, 0.7375, 0.9578], ["O", 0.5577, 0.3349, 0.8468], ["Ge", 0.5111, 0.4689, 0.8712], ["O", 0.7033, 0.246, 0.4536], ["O", 0.431, 0.1296, 0.6556], ["O", 0.3871, 0.7147, 0.6859], ["O", 0.7592, 0.8946, 0.7381], ["O", 0.5564, 0.9002, 0.6586], ["O", 0.7501, 0.1587, 0.7664], ["O", 0.519, 0.2695, 0.5839], ["Ge", 0.0845, 0.1591, 0.7564], ["O", 0.5195, 0.7634, 0.9544], ["O", 0.3545, 0.2809, 0.7104], ["O", 0.134, 0.834, 0.5055], ["O", 0.1174, 0.1172, 0.4114], ["Si", 0.3151, 0.9811, 0.7502], ["O", 0.2525, 0.8864, 0.7194], ["O", 0.5417, 0.8717, 0.8421], ["O", 0.4878, 0.4988, 0.5557], ["O", 0.9677, 0.0873, 0.5485], ["O", 0.7522, 0.7294, 0.8515], ["Si", 0.7117, 0.7514, 0.7415], ["O", 0.3757, 0.378, 0.9886], ["O", 0.8406, 0.3415, 0.4037], ["O", 0.6172, 0.6338, 0.4117], ["O", 0.4934, 0.106, 0.8221], ["Ge", 0.7273, 0.3625, 0.921], ["O", 0.5342, 0.3389, 0.5043], ["O", 0.2157, 0.3295, 0.3992], ["O", 0.81, 0.2384, 0.594], ["O", 0.3686, 0.899, 0.9962], ["O", 0.7694, 0.4005, 0.9692], ["Si", 0.3143, 0.6369, 0.4631], ["Ge", 0.2128, 0.3156, 0.6899], ["Ge", 0.5334, 0.7426, 0.6666], ["O", 0.4255, 0.0564, 0.729], ["O", 0.6899, 0.2074, 0.9102], ["Ge", 0.4393, 0.5911, 0.5951], ["O", 0.9708, 0.0472, 0.751], ["O", 0.9984, 0.6424, 0.5208], ["O", 0.9535, 0.9591, 0.4341], ["Ge", 0.0531, 0.6136, 0.8426], ["O", 0.2693, 0.8692, 0.6414], ["O", 0.0002, 0.7626, 0.8318], ["Si", 0.4374, 0.9678, 0.8281], ["Si", 0.2752, 0.9255, 0.5978], ["O", 0.6204, 0.7321, 0.7785], ["O", 0.2918, 0.2061, 0.8975], ["O", 0.3145, 0.1645, 0.4513], ["O", 0.4075, 0.9923, 0.5914], ["O", 0.1254, 0.3553, 0.872], ["O", 0.2157, 0.0763, 0.7681], ["O", 0.099, 0.2187, 0.709], ["O", 0.3563, 0.4418, 0.8844], ["Ge", 0.2531, 0.0512, 0.8964], ["Ge", 0.603, 0.1028, 0.9388], ["O", 0.3432, 0.2093, 0.5269], ["O", 0.6072, 0.1061, 0.4048], ["Si", 0.2604, 0.7927, 0.6823], ["Ge", 0.8663, 0.841, 0.846], ["Ge", 0.4238, 0.3438, 0.5461], ["O", 0.4193, 0.5494, 0.4437], ["O", 0.3623, 0.4953, 0.6304], ["Ge", 0.8221, 0.014, 0.7665], ["O", 0.9294, 0.5383, 0.6789], ["O", 0.9742, 0.0551, 0.9479], ["Ge", 0.9078, 0.2381, 0.5418], ["Ge", 0.6071, 0.7316, 0.8294], ["O", 0.6394, 0.6049, 0.9899], ["O", 0.5221, 0.1043, 0.4856], ["O", 0.9777, 0.4388, 0.7494], ["Si", 0.2423, 0.4229, 0.6127], ["O", 0.97, 0.4755, 0.4502], ["O", 0.6431, 0.7089, 0.7018], ["O", 0.1801, 0.4682, 0.7014], ["O", 0.3324, 0.9706, 0.8612], ["Ge", 0.994, 0.3067, 0.8991], ["O", 0.8227, 0.9586, 0.8142], ["O", 0.942, 0.1665, 0.8801], ["O", 0.2733, 0.3884, 0.568], ["O", 0.0716, 0.2672, 0.7949], ["O", 0.2804, 0.8211, 0.564], ["O", 0.8268, 0.6556, 0.7459], ["Si", 0.0113, 0.9936, 0.5827], ["Ge", 0.089, 0.5585, 0.67], ["O", 0.529, 0.2949, 0.7738], ["Si", 0.4506, 0.1719, 0.7004], ["O", 0.6122, 0.4706, 0.9108], ["Ge", 0.178, 0.6753, 0.9319], ["Si", 0.0046, 0.7927, 0.5259], ["O", 0.8641, 0.3995, 0.8961], ["Ge", 0.8329, 0.1323, 0.6423], ["O", 0.2569, 0.7328, 0.4317], ["O", 0.1976, 0.5539, 0.4762], ["Si", 0.3736, 0.1137, 0.4923], ["Si", 0.6131, 0.222, 0.4901], ["Ge", 0.5097, 0.0201, 0.629], ["O", 0.8822, 0.9228, 0.8897], ["O", 0.3783, 0.9152, 0.7876], ["O", 0.714, 0.0212, 0.9636], ["O", 0.8713, 0.8608, 0.9896], ["O", 0.6518, 0.0701, 0.6087], ["O", 0.5267, 0.2124, 0.9664], ["Ge", 0.0406, 0.4266, 0.7957], ["O", 0.0001, 0.7212, 0.4424], ["Si", 0.4763, 0.2533, 0.8164]]}, "definitions": "The barrier for holes is the channel's valence edge less the insulator's, and that for electrons is the insulator's conduction edge less the channel's. By our own rule, the glass's valence edge passes over one filled level for every 20 anions, which in oxides usually puts it 0.2 to 0.7 eV under the highest, and with nitrogen can put it further. Its conduction edge passes over up to as many empty levels that are spread over fewer than ten atoms.", "notes_on_the_results": {"why_null": "Most of this design's stacks have no gap, so charge can cross their interfaces and pin the line-up. The mean barriers are left null, as are those of each stack with no gap."}, "run_times": ["r²SCAN and HSE06 on the channel's crystal in our DFT code (8 atoms): 26 s on 16 vCPUs (Intel Xeon).", "melt, quench and vibrations of the glass with PET-MAD, 6 runs (114 atoms): 2,387 to 2,602 s each on 4 vCPUs (AMD EPYC).", "r²SCAN relaxation of the glass in our DFT code, 6 runs (114 atoms): 89 to 183 s each on 16 vCPUs (AMD EPYC).", "levels of the glass in our DFT code, once with HSE06 and twice with dielectric-dependent PBE0, 6 runs (114 atoms): 333 to 648 s each on 16 vCPUs (AMD EPYC, Intel Xeon).", "melt and quench of the insulator on the channel with PET-MAD, 10 runs (230 atoms): 925 to 3,990 s each on 16 vCPUs (AMD EPYC).", "r²SCAN relaxation of the stack in our DFT code, 10 runs (230 atoms): 112 to 563 s each on 16 vCPUs (AMD EPYC, Intel Xeon)."]}